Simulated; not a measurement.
{"formula": "BaTiO3", "space_group": "Pm-3m", "property": "refractive index and optical absorption", "method": {"name": "r²SCAN by independent particles, moved to HSE06's gap, without excitons, local fields, phonons or spin–orbit coupling", "program": "dft", "known_error": "In our tests on 54 crystals with direct gaps over 1.2 eV, it missed the refractive index measured below the gap by 3% on average, while Abbe numbers were about a quarter too high, and absorption near the edge was often only half the measured."}, "notes": ["The onsets share the error of HSE06's gap. In our tests on 25 oxides of early transition metals to which it gave 2 to 4 eV, HSE06 missed the measured gap, mostly an edge of absorption, by 0.4 eV on average, and was usually too wide.", "The remaining notes are on the crystal's structure and ground state.", "A measured crystal that otherwise matches it is reported with a distortion to a lower symmetry, which the calculated one lacks.", "The crystal lies 9 meV per atom above another structure of this formula, a measured one (COD 9016624) in space group R3m.", "A real form can lie above another if it is made at high pressure or temperature. DFT can also misrank two forms, as r²SCAN puts rutile above anatase, and hcp Co above bcc.", "The gap in r²SCAN is typically 20 to 30% too narrow, by our tests."], "structure": {"cell": {"a": 3.994}, "sites": [["Ba", "1a", 0, 0, 0], ["Ti", "1b", 0.5, 0.5, 0.5], ["O", "3c", 0, 0.5, 0.5]], "relaxed_in": "r²SCAN", "starting_structure": "a guess, made by putting other elements into a known structure and scaling its cell"}, "values": {"refractive_index_at_long_wavelengths": 2.31, "electronic_permittivity": 5.33, "refractive_index_at_589_nm": 2.42, "abbe_number": 15, "onset_of_direct_absorption_at_1_per_μm_eV": 3.31, "onset_above_band_gap_eV": 0.09, "onset_of_direct_absorption_at_10_per_μm_eV": 3.77, "direct_absorption_at_589_nm_per_μm": 0, "efficiency_of_an_ideal_solar_cell_0.5_μm_thick_by_direct_absorption_percent": 2.1}, "measured": ["Measured on BaTiO3 (tetragonal perovskite, P4mm): electronic permittivity 5.3 (single crystal, ellipsometry).", "Measured on BaTiO3 (P4mm): electronic permittivity 5.8 (from n squared).", "Measured on BaTiO3 (P4mm): electronic permittivity 5.76 (square of refractive index).", "Measured: refractive index 2.42 (cubic, mean index).", "Measured: refractive index 2.4 (cubic, single crystal, approximate, above Curie point, interferometry).", "Measured: refractive index 2.4 (cubic perovskite, single crystal, paraelectric phase)."], "ground_state": {"method": "r²SCAN", "program": "dft", "energy_above_hull_meV_per_atom": 9, "magnetic_order": "none"}, "notes_on_the_results": {"notes": ["Every transition is moved up by 1.02 eV, which makes the least direct gap 3.30 eV, as in HSE06. The band gap in HSE06 is 3.22 eV, and without phonons nothing is absorbed between the two.", "The transition across r²SCAN's least direct gap, at Γ, is weak: its Kane energy 2|p|²/m is 0.79 eV, as a mean over polarisations. Several states lie at each end, and the Kane energy is summed over those at one end. The first transition at that point whose mean Kane energy is 1 eV or more lies 1.04 eV higher.", "Up to 10 eV, the mean ε₂, smoothed by 0.1 eV, has peaks of 9.1 at 5.6 eV and 4.0 at 8.7 eV.", "The remaining notes are on the crystal's structure and ground state.", "The crystal's relaxation began in space group Pnma with 20 atoms in the primitive cell, and ended within 0.03 Å of the higher symmetry of space group Pm-3m."]}, "run_times": {"this_property": ["HSE06 single point (5 atoms, 128 k-points): 6 s on 16 vCPUs (AMD EPYC).", "r²SCAN single point with independent-particle optics (5 atoms, 256 k-points, 45 bands, k·p interpolation between the k-points): 12 s on 4 vCPUs (AMD EPYC).", "r²SCAN single point with independent-particle optics (5 atoms, 256 k-points, 1 k-point for the optics, 18 empty bands): 4 s on 4 vCPUs (AMD EPYC).", "Together these used 2.7 vCPU-minutes."]}}